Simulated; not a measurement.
{"formula": "SrIrPdAl5", "space_group": "Imm2", "property": "Mössbauer parameters", "of": {"nucleus": "193Ir"}, "method": {"name": "r²SCAN", "program": "dft", "known_error": "These runs use's own PAW data, which differ from the ground state's."}, "notes": ["Spin–orbit coupling is left out, which can move the gradients at and beside Ir. In our tests it moved some heavy elements' by next to nothing, and Bi's in Bi₂Se₃ by over half."], "values": {"sites": {"Ir": {"isomer_shift_mm_per_s": 1.16, "quadrupole_splitting_mm_per_s": -0.46, "Vzz_1e21_V_per_m2": -2.71, "asymmetry": 0.8, "Vzz_axis": "along b"}}}, "structure": {"cell": {"a": 4.111, "b": 7.317, "c": 10.065}, "sites": [["Sr", "2a", 0, 0, 0], ["Ir", "2b", 0, 0.5, 0.2331], ["Pd", "2b", 0, 0.5, 0.762], ["Al", "2b", 0, 0.5, 0.9979], ["Al", "4d", 0, 0.1854, 0.6613], ["Al", "4d", 0, 0.1923, 0.3422]], "relaxed_in": "r²SCAN", "starting_structure": "a calculated one from the Open Quantum Materials Database"}, "ground_state": {"method": "r²SCAN", "program": "dft", "energy_above_hull_meV_per_atom": 27, "magnetic_order": "none"}, "notes_on_the_results": {"notes": ["The parameters are for atoms at rest. Velocities are for the γ ray of 73 keV. The splitting has the sign of eQVzz, for the ground level's tabulated quadrupole moment Q of +751 mb (Stone, IAEA, INDC(NDS)-0833, 2021).", "At Ir, a coarser mesh of k-points changes the quadrupole splitting by 0.06 mm/s.", "By Löwdin's projections in the DFT code, Ir's d orbitals hold 8.25 electrons, and dxy + dx²−y² − (dxz + dyz)/2 − dz² is +0.05, with z along the axis of Vzz. These counts move charge from anions to cations, so they compare only between sites with like neighbours, and to about 0.03 electron. A positive imbalance makes Vzz more positive, but uneven p orbitals, which aren't counted, often outweigh it.", "The isomer shift is against Ir metal, from the density at the nucleus by a straight line that is fitted to the measured shifts of 7 sites. So few sites make the known error itself unsure, and five of them are complex ions, which we calculated in salts of our own choice."]}, "run_times": {"this_property": ["r²SCAN single point with electric field gradients (8 atoms, 2,560 k-points): 2.7 min on 4 vCPUs (Intel Xeon).", "r²SCAN single point with electric field gradients on a coarser k-mesh as a check (8 atoms, 1,536 k-points): 35 s on 4 vCPUs (Intel Xeon).", "r²SCAN single point (8 atoms, 576 k-points): 45 s on 4 vCPUs (Intel Xeon).", "Together these used 16 vCPU-minutes."]}}